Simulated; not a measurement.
{"formula": "Fe2RhAl3", "space_group": "P4/mmm", "property": "electric field gradients and quadrupole couplings", "method": {"name": "r²SCAN", "program": "dft", "known_error": "In our tests on 74 crystals, none a known magnet or with a U, 83 quadrupole couplings lay typically 10% from the measured ones, but small ones can be far off, and in four salts with nearly degenerate d orbitals Fe's Mössbauer splittings were mostly 1.6 to 3 times too large."}, "notes": ["The gradients are for atoms at rest. Vzz is the tensor's principal value of largest size. A coupling is the size of eQVzz/h, for the isotope's tabulated quadrupole moment Q (Stone, IAEA, INDC(NDS)-0833, 2021). A site's number counts its element's sites in the structure's order.", "The gradients are those of the magnetic state, whose order, uneven filling of the orbitals or slight distortion can give a site a gradient or an asymmetry that the structure's symmetry forbids. Where it makes a site's atoms differ, the largest is given. An NQR line leaves out the hyperfine field of that order, which would split it.", "The remaining notes are on the crystal's structure and ground state.", "r²SCAN puts the magnetic metals Cr, Fe and Co too low in energy beside many of their compounds, so one that has been made can seem unstable, most of all where that element is among its competing phases.", "r²SCAN can give a metal moments that are too large, or that the real one lacks, and can choose the wrong order."], "caution": "Some of these results are doubtful; see the notes after them.", "structure": {"cell": {"a": 2.903, "c": 9.123}, "sites": [["Fe", "2g", 0, 0, 0.3341], ["Rh", "1a", 0, 0, 0], ["Al", "1d", 0.5, 0.5, 0.5], ["Al", "2h", 0.5, 0.5, 0.1683]], "relaxed_in": "r²SCAN", "starting_structure": "a calculated one from the Open Quantum Materials Database"}, "values": {"sites": {"Fe": {"Vzz_1e21_V_per_m2": 1.55, "asymmetry": 0.06}, "Rh": {"Vzz_1e21_V_per_m2": -5.05, "asymmetry": 0.38}, "Al1": {"Vzz_1e21_V_per_m2": 0.35, "asymmetry": 0.03, "Vzz_axis": "at right angles to c (towards a neighbouring Al)", "isotope": "27Al", "quadrupole_coupling_size_MHz": 1.23, "highest_NQR_line_MHz": 0.369}, "Al2": {"Vzz_1e21_V_per_m2": -0.33, "asymmetry": 0.11, "Vzz_axis": "along c", "isotope": "27Al", "quadrupole_coupling_size_MHz": 1.18, "highest_NQR_line_MHz": 0.352}}}, "ground_state": {"method": "r²SCAN", "program": "dft", "energy_above_hull_meV_per_atom": 47, "magnetic_order": "antiferromagnetic"}, "notes_on_the_results": {"notes": ["By Löwdin's projections, Al1's p orbital along the axis of Vzz holds 0.82 electrons, and the two across it 0.85 each on average; Al2's p orbital along the axis of Vzz holds 0.80 electrons, and the two across it 0.77 each on average. These counts move charge from anions to cations, so they compare only between sites with like neighbours, and to about 0.03 electron. In our tests an imbalance of under 0.2 electron followed the gradient poorly.", "At Fe and Rh, a coarser mesh of k-points may change the gradient by up to a quarter, or by 0.04 × 10²¹ V/m² where it is small.", "The remaining notes are on the crystal's structure and ground state.", "In its magnetic order, a distortion strains the crystal by up to 2.3%, which is averaged out in the structure that is given."]}, "run_times": {"this_property": ["r²SCAN single point with electric field gradients, 2 runs (12 atoms, spin-polarised): 27 s (576 k-points) and 66 s (1,296 k-points) on 16 vCPUs (AMD EPYC).", "r²SCAN single point (12 atoms, 576 k-points, spin-polarised): 37 s on 16 vCPUs (AMD EPYC).", "Together these used 35 vCPU-minutes."]}}